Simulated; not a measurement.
{"step": "Ge• + HF → Ge–F + H", "site": "a dangling bond on Ge, backed by two Ge and one O", "place": "0.9 Å into the Ge from interface 1, the upper (001) face of Ge under Al₂O₃", "stack": "Al₂O₃ on Ge(001)", "series": ["a molecule that passivates one dangling bond and frees an H atom (at H102, a dangling bond on Ge, backed by two Ge and one O) in a stack of Al₂O₃ on Ge(001), by the molecule", "the step X• + HF → X–F + H (X is the site's own atom), at the dangling bonds in a stack of Al₂O₃ on Ge(001)"], "model": "The clean cell has 242 atoms and is 11.4 × 11.4 Å in the plane. It repeats 17 Å of Ge and 13 Å of amorphous Al₂O₃, with no vacuum. The cell is a periodic stack of 17 Å of Ge(001), at its own r²SCAN lattice in the plane, and 13 Å of amorphous Al₂O₃, of about 3.1 g/cm³. The channel's two faces have 25 Ge–O and 4 Ge–H bonds, and 2 Ge–Ge between their own atoms. The film has just enough oxygen to close every shell. The learned potentials NEP89 and PET-MAD melted the film and cooled it over about 140 ps, with restraints that kept the faces' chosen bonds, the layers and a small dipole, and kept it from crystallising. It was chosen from several such quenches for a clean gap and a weak field in the channel, in r²SCAN. r²SCAN made and undid 12 defects in it, to let it settle, and relaxed its atoms and its period. A real interface has many local structures, and this is only one model. ", "method": "Plane-wave PAW DFT in our DFT code, with waves that fade out about a cutoff of 510 eV and end at 561, the one k-point (¼, ¼, ¼) and 0.01 eV of Gaussian smearing. A model of springs sketched routes for this step, with its possible partners and the sides from which they meet. A learned potential followed those, and proposed 4 routes. The meta-GGA r²SCAN took a single point at each one's top, and relaxed the ends of the lowest 3, with all atoms free in a fixed lattice. It ran a climbing-image nudged elastic band of five inner images on 1 of them. The screened hybrid HSE06 then relaxed that route's ends and band again. The values in the double range-separated hybrid HISS and the long-range corrected hybrid LC-ωPBE are single points on HSE06's structures. The values in r²SCAN+rVV10 and the GGA RPBE are single points on r²SCAN's structures. The periodic images of each stage's fitted dipole are removed by this study's own model of layered dielectrics. Every functional's start, top and end were solved with a search for lower electronic states. This is one step at one site of one model, and another mechanism can be lower. The energies have no vibrations, tunnelling or temperature.", "known_errors": "Against 10 measured activation energies of H₂'s reaction with dangling bonds and of the H's loss, with zero-point terms, HSE06 was 0.35 eV off on average (16% of their size). That missed our marks, but beat predicting no change between like cases. The others' mean misses were: HISS 0.36 eV (17%), r²SCAN 0.39 eV (18%). At the Si and Ge of a channel, its barriers counted from H₂ in the gas were on average 0.33 eV too low (21%), and its energies to free an H atom 0.48 eV too high (18%). Some of the measured barriers count from H₂ dissolved in the oxide, which could move that first error by 0.1 eV (6%) either way. Those are all in Si, SiGe, SiC or SiO₂, and no other material's, passivant's or step's energy was checked. In 162 cases drawn at random, a wider search from another seed found a top over 0.1 eV lower in r²SCAN for 11, by up to 1.05 eV (65% of its barrier). In 124 cases, VASP's r²SCAN barrier on the same structures differed by 0.01 eV on average (0.9%). A site alone was relaxed once from the clean stack's structure, with no search for lower forms. ", "notes": ["In HSE06 and r²SCAN the H that is given off ends bonded to Ge91, and not as a free atom.", "In r²SCAN another route's end, with the products placed otherwise, lies 0.14 eV under this one's, so the barrier from there is that much higher.", "In RPBE throughout the step a carrier stays in the stack's own bands, or on atoms further from the site, so the reacting atoms have another charge than the cell's, and the energies have no correction.", "In HSE06, HISS, r²SCAN and r²SCAN+rVV10 the start has a hole in the stack's own bands, or on atoms further from the site. Its energy then may depend on this thin cell, so no barrier or reaction energy uses it.", "In LC-ωPBE the start has spin or a change of bonds elsewhere in the stack. Its energy then depends on this thin cell, so no barrier or reaction energy uses it.", "In r²SCAN and r²SCAN+rVV10 the end has a hole in the stack's own bands, or on atoms further from the site. Its energy then may depend on this thin cell, so no barrier or reaction energy uses it."], "conventions": "The reaction energy is the end's less the start's. Each is this route's own local minimum, with the reactants or the products side by side, and their lowest form can lie well under it. Atoms keep their numbers in the clean stack, but for added ones and the site's own H, which follow those, and z runs across the layers. Each near atom is given in one periodic image, so a bond may cross the cell's edge. An IAO charge is an atom's charge in our DFT code's intrinsic atomic orbitals.", "bonds_in_HSE06": {"broken": ["F243–H244"], "formed": ["Ge91–F243", "Ge91–H244"]}, "barrier_eV": {"RPBE": 0.97}, "reverse_barrier_eV": {"HSE06": 1.09, "HISS": 1.19, "LC-ωPBE": 1.24, "RPBE": 1.01}, "reaction_energy_eV": {"RPBE": -0.05}, "eV over the neutral dangling bond alone and HF in the gas": {"top": {"HSE06": 0.68, "HISS": 0.72, "LC-ωPBE": 0.7, "r²SCAN": 0.35, "r²SCAN+rVV10": 0.19}, "end": {"HSE06": -0.41, "HISS": -0.47, "LC-ωPBE": -0.53}}, "eV over the neutral passivated site alone and a free H atom": {"top": {"HSE06": -0.33, "HISS": -0.13, "LC-ωPBE": -0.02, "r²SCAN": -0.55, "r²SCAN+rVV10": -0.62}, "end": {"HSE06": -1.41, "HISS": -1.32, "LC-ωPBE": -1.26}}, "reaction_energy_between_the_separated_parts_eV": {"HSE06": 1.01, "HISS": 0.85, "LC-ωPBE": 0.73, "r²SCAN": 0.9, "r²SCAN+rVV10": 0.81, "RPBE": 1.46}, "paths": {"HSE06": {"distance_along_it_angstrom": [0.0, 1.3, 2.62, 3.71, 4.54, 5.26, 6.03], "uncorrected_energy_eV": [0.0, 0.29, 0.59, 0.95, 0.04, 0.05, -0.14], "lengths_angstrom": {"Ge91–F243": [3.14, 2.97, 2.7, 2.72, 2.86, 2.4, 1.88], "Ge91–H244": [2.98, 2.22, 2.12, 1.7, 1.52, 1.53, 1.52], "F243–H244": [0.96, 0.95, 0.95, 1.23, 2.21, 2.37, 2.34]}}, "r²SCAN": {"distance_along_it_angstrom": [0.0, 0.96, 1.9, 2.9, 3.75, 4.81, 5.89], "uncorrected_energy_eV": [0.0, 0.22, 0.41, 0.67, 0.92, -0.01, -0.16], "lengths_angstrom": {"Ge91–F243": [3.19, 3.1, 2.9, 2.73, 2.71, 2.69, 1.88], "Ge91–H244": [3.0, 2.39, 2.06, 1.99, 1.69, 1.53, 1.52], "F243–H244": [0.97, 0.95, 0.97, 0.98, 1.24, 2.33, 2.34]}}}, "hydrogen's_vibrations_in_r²SCAN": {"moving_atoms_with_all_others_held": ["H244"], "harmonic_modes_per_cm": {"start": [838, 902, 2999], "top": ["873i", 802, 1292], "end": [513, 1055, 2173]}, "zero_point_energy_to_add_eV": {"barrier": {"H": -0.164, "D": -0.116}, "reverse_barrier": {"H": -0.102, "D": -0.072}, "reaction_energy": {"H": -0.062, "D": -0.044}}}, "rates": {"about": "Estimates as (kT/h) exp(−barrier/kT), with any zero-point term above, and with no entropy or tunnelling. They are for atoms that already lie as at that end, so the supply of a reactant isn't in them. A barrier under 0.15 eV has none, nor has a path with no top between its ends, or an end that is held or that lies over a dip. The isotope ratio is from the harmonic partition functions of the modes above. An error of 0.1 eV is a factor of 18 at 125 °C, and of 6 at 400 °C.", "forward at 125 °C": {"log10_per_second": {"RPBE": 2.7}, "rate_over_that_with_D_for_every_moving_H": 4.2}, "forward at 400 °C": {"log10_per_second": {"RPBE": 7.1}, "rate_over_that_with_D_for_every_moving_H": 2.4}, "reverse at 125 °C": {"log10_per_second": {"HSE06": 0.4, "HISS": -0.9, "LC-ωPBE": -1.5, "RPBE": 1.4}, "spread_in_decades": 2.9, "rate_over_that_with_D_for_every_moving_H": 2.6}, "reverse at 400 °C": {"log10_per_second": {"HSE06": 5.7, "HISS": 5.0, "LC-ωPBE": 4.6, "RPBE": 6.3}, "spread_in_decades": 1.7, "rate_over_that_with_D_for_every_moving_H": 1.9}}, "electrons_in_HSE06": {"gap of Ge, eV": 0.67, "start": {"iao_charges": {"F243": -0.51, "H244": 0.45, "Ge91": 0.22}, "hirshfeld_spins": {"Ge86": 0.24, "Ge83": 0.08, "Ge89": 0.07, "Ge85": 0.06}}, "top": {"iao_charges": {"F243": -0.55, "H244": 0.22, "Ge91": 0.29}, "hirshfeld_spins": {"Ge86": 0.26, "Ge78": 0.09, "Ge94": 0.07, "Ge83": 0.05}, "localised orbitals over the valence edge of Ge": [{"eV": 0.52, "spin": "down", "filling": 0.0, "largest_shares": {"Ge86": 0.2, "Ge78": 0.08, "Ge94": 0.05, "Ge83": 0.05}}]}, "end": {"iao_charges": {"F243": -0.6, "H244": -0.06, "Ge91": 0.63}, "hirshfeld_spins": {"Ge86": 0.26, "Ge83": 0.08, "Ge89": 0.07, "Ge94": 0.06}, "localised orbitals over the valence edge of Ge": [{"eV": 0.32, "spin": "down", "filling": 0.0, "largest_shares": {"Ge86": 0.2, "Ge83": 0.08, "Ge89": 0.07, "Ge94": 0.06}}]}}, "ends_in_HSE06": {"start": [{"atom": "F243", "bonds_angstrom": {"H244": 0.963}}, {"atom": "H244", "bonds_angstrom": {"F243": 0.963}}, {"atom": "Ge91", "bonds_angstrom": {"O99": 1.994, "Ge88": 2.447, "Ge81": 2.452}, "bond_angles_degrees": [99.3, 101.8, 109.3]}], "end": [{"atom": "F243", "bonds_angstrom": {"Ge91": 1.877}}, {"atom": "H244", "bonds_angstrom": {"Ge91": 1.521}}, {"atom": "Ge91", "bonds_angstrom": {"H244": 1.521, "F243": 1.877, "O99": 2.268, "Ge88": 2.405, "Ge81": 2.415}}]}, "near_atoms_in_HSE06_angstrom": {"start": {"H244": [-1.3, 0.97, 1.57], "F243": [-1.9, 0.55, 0.94], "Ge91": [0.8, 1.18, -0.54], "O223": [0.52, -1.62, 2.3], "O198": [2.11, 0.42, 2.16], "O182": [-0.24, 1.5, 2.64], "Ge81": [2.19, -0.23, -1.99], "O99": [2.19, 2.45, 0.1], "Al133": [1.4, 2.05, 1.78], "Al237": [2.3, -1.5, 1.89], "Al161": [0.33, -0.1, 3.36], "Ge88": [-0.6, 2.63, -1.93], "Ge86": [-0.67, -3.03, -1.65], "O105": [-2.22, -2.39, 1.36], "Ge73": [0.74, -1.73, -3.27], "Ge94": [-3.06, -2.13, -0.25], "Ge85": [-3.37, -0.29, -1.94], "Ge80": [-1.99, 1.19, -3.36], "O134": [-1.11, -0.93, 4.0], "O98": [-3.5, 2.71, -0.04], "Al242": [-1.12, 2.8, 3.66], "O206": [1.62, 3.6, 2.46], "Ge70": [-0.61, -0.27, -4.75], "O130": [-2.75, 2.93, 2.7], "O131": [-4.54, -1.51, 0.7], "Ge95": [-4.59, 1.43, -0.69], "Ge92": [3.32, 3.74, -0.52], "O106": [-5.09, 1.21, 1.02]}, "top, those over 0.1 Å from the start": {"H244": [0.0, 0.0, 0.0], "F243": [-0.58, -1.02, -0.38], "Ge91": [0.89, 1.24, -0.76], "O182": [-0.15, 1.57, 2.65], "Ge81": [2.29, -0.24, -2.06], "O99": [2.02, 2.45, 0.17], "Al133": [1.44, 2.12, 1.9], "O98": [-3.42, 2.63, -0.02], "O206": [1.71, 3.69, 2.51]}, "end, those over 0.1 Å from the start": {"H244": [0.27, 0.88, 0.65], "F243": [-0.72, -0.3, -1.11], "Ge91": [0.59, 1.01, -0.83], "O182": [-0.12, 1.57, 2.67], "O99": [2.07, 2.46, 0.1], "Ge88": [-0.69, 2.69, -1.98], "O98": [-3.43, 2.62, -0.01], "O206": [1.72, 3.66, 2.48], "Ge92": [3.24, 3.7, -0.47]}}, "in_a_second_code_eV": {"about": "r²SCAN single points on the same structures, over the start and uncorrected.", "VASP 6.6.1": {"top": 0.93, "end": -0.14}, "our DFT code": {"top": 0.92, "end": -0.16}}, "run_times": ["r²SCAN relaxation in our DFT code (242 atoms): 102 s on 16 vCPUs (AMD EPYC).", "r²SCAN single point with a search for lower states in our DFT code, 2 runs (241 to 242 atoms): 150 to 264 s each on 16 vCPUs (AMD EPYC).", "searches for saddles and their ends with a learned potential, and not DFT (243 atoms): 50 s on one shared H100.", "r²SCAN single point in our DFT code, 4 runs (243 atoms): 152 to 444 s each on 16 vCPUs (AMD EPYC, Intel Xeon).", "r²SCAN relaxation of a reaction's end in our DFT code, 7 runs (241 to 243 atoms): 172 to 2,134 s each on 16 vCPUs (AMD EPYC, Intel Xeon).", "r²SCAN elastic band in our DFT code (243 atoms): 3,504 s on 32 vCPUs (Intel Xeon).", "r²SCAN single point with a search for lower states in our DFT code, 4 runs (242 to 243 atoms): 16 to 19 s each on one H100.", "r²SCAN relaxation of a reaction's end in our DFT code (242 atoms): 12 s on one H100.", "HSE06 relaxation in our DFT code (242 atoms): 231 s on 32 vCPUs (AMD EPYC).", "HSE06 single point with a search for lower states in our DFT code, 3 runs (241 to 243 atoms): 46 to 56 s each on one H100.", "HSE06 relaxation of a reaction's end in our DFT code, 2 runs (243 atoms): 33 to 37 s each on one H100.", "HSE06 elastic band in our DFT code (243 atoms): 329 s on one H100.", "HSE06 single point with a search for lower states in our DFT code, 3 runs (242 to 243 atoms): 1,016 to 1,621 s each on 32 vCPUs (AMD EPYC, AMD EPYC 9755).", "HSE06 relaxation of a reaction's end in our DFT code, 2 runs (241 to 242 atoms): 524 to 1,117 s each on 32 vCPUs (AMD EPYC, Intel Xeon).", "HISS single point with a search for lower states in our DFT code, 4 runs (242 to 243 atoms): 962 to 1,840 s each on 32 vCPUs (AMD EPYC).", "HISS single point with a search for lower states in our DFT code (242 atoms): 83 s on one H200.", "HISS single point with a search for lower states in our DFT code (241 atoms): 61 s on one H100.", "RPBE single point with a search for lower states in our DFT code, 4 runs (242 to 243 atoms): 12 to 24 s each on one H100.", "RPBE single point with a search for lower states in our DFT code, 2 runs (241 to 242 atoms): 232 to 244 s each on 16 vCPUs (Intel Xeon).", "r²SCAN+rVV10 single point with a search for lower states in our DFT code, 4 runs (242 to 243 atoms): 17 to 20 s each on one H100.", "r²SCAN+rVV10 single point with a search for lower states in our DFT code, 2 runs (241 to 242 atoms): 265 to 291 s each on 16 vCPUs (Intel Xeon).", "LC-ωPBE single point with a search for lower states in our DFT code, 4 runs (242 to 243 atoms): 5,500 to 8,695 s each on 32 vCPUs (AMD EPYC, Intel Xeon).", "LC-ωPBE single point with a search for lower states in our DFT code, 2 runs (241 to 243 atoms): 98 to 123 s each on one H100.", "r²SCAN displacements of hydrogen in our DFT code, 3 runs (243 atoms): 449 to 1,333 s each on 16 vCPUs (AMD EPYC, Intel Xeon)."]}